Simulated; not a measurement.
{"material": "amorphous Al₀.₇Sc₀.₃O₁.₂₉N₀.₁₄ on GaN", "family": "amorphous insulators on GaN and silicon carbide", "design": {"channel": "GaN", "host": "Al", "guest": "Sc", "share": 0.3, "nitrogen": 0.1}, "what": "one cell of amorphous Al₀.₇Sc₀.₃O₁.₂₉N₀.₁₄", "formula": "Al34Sc15N7O63", "method": "Quenched from the melt with the learned potential PET-MAD, which also gave the vibrations, and relaxed with its cell in r²SCAN (our DFT code). The gap with vibrations is from one snapshot, so its difference from the gap at rest is noisy. A gap is at Γ. It passes over one filled level for every 20 anions, and up to as many empty ones that are spread over fewer than ten atoms. Our DFT code is version 0.2.0, and VASP is version 6.6.1, in our patched build r10. PET-MAD gives forces in two ways, as the gradient of its energy and by a quicker direct prediction, which needn't agree with it. This cell was quenched with the gradient, and the glasses in the method's own check against measurements with the direct forces. The optical permittivity is from r²SCAN in VASP.", "check_against_measurements": {"summary": "Barriers for holes were compared with 18 photoemission values from three groups, mostly of simple oxides on GaN. A change of insulator within one group's values was 0.63 eV off, against 1.03 eV for predicting no change, but among the metal oxides alone it was hardly better than predicting no change. Barriers for electrons failed the same check (1.6 eV off, no better than no change), and oxynitrides, the interface's own dipole and the other properties are unchecked.", "properties": {"barrier for holes": {"bar": "missed, with an error in a change of 0.63 eV, where 0.5 was allowed and predicting no change gives 1.03", "least_change_taken_as_resolved": "0.65 eV"}}, "failed": {"barrier for electrons": "an error in a change of 1.63 eV, against a bar of 0.50 and 1.60 for predicting no change"}}, "known_limit": "Against 12 measured cases on GaN and SiC, ten of this method's conduction edges were within about 0.8 eV, as often high as low. MgO's was about 3 eV too low, and that of an oxide of Al and Ti 1.5 eV too high. So a change in the barrier for electrons between insulators was no better than predicting none.", "caveats": ["By our own rule, a cell is partly crystallised if its cations' strongest Bragg peak is over half a perfect crystal's. Glassy ones have 0.15 to 0.4 of it, and some lie between.", "The hybrid's gaps of these glasses can miss those of real films by about 2 eV either way. Silica's is 9.9 eV against a measured 8.9 (Afanas'ev and Stesmans, 2000), and MgO's barriers on GaN are 2.3 eV for holes and 0.1 for electrons, against a measured 1.2 and 2.8 (Supardan and colleagues, 2019)."], "quench_ps": 14.1, "partly_crystallised": false, "density_g_cm3": 3.17, "optical_permittivity_zz": 3.357, "gap_ev": {"r2scan": 3.582, "hse06": 4.605, "dielectric_dependent_pbe0": 5.799, "dielectric_dependent_pbe0_with_vibrations": 5.61}, "cations": {"Al": {"anions_around": 4.235, "median_bond_angstrom": 1.805}, "Sc": {"anions_around": 5.733, "median_bond_angstrom": 2.108}}, "largest_force_left_ev_angstrom": 0.044, "structure_from_learned_potential": {"lattice_angstrom": [[11.236, 0.0, 0.0], [0.0, 11.236, 0.0], [0.0, 0.0, 11.236]], "sites_fractional": [["Sc", 0.8361, 0.7059, 0.9255], ["Al", 0.1186, 0.9029, 0.5076], ["Sc", 0.1077, 0.1432, 0.6775], ["Al", 0.7215, 0.2591, 0.2175], ["Sc", 0.9218, 0.8599, 0.1347], ["O", 0.9294, 0.0102, 0.241], ["O", 0.1655, 0.6053, 0.1118], ["O", 0.6101, 0.8241, 0.4001], ["O", 0.5584, 0.7896, 0.6374], ["Al", 0.6055, 0.5041, 0.304], ["O", 0.7149, 0.7564, 0.8012], ["Al", 0.9737, 0.155, 0.2057], ["O", 0.0395, 0.7395, 0.2488], ["N", 0.6234, 0.9818, 0.1378], ["Al", 0.1886, 0.2726, 0.0021], ["Al", 0.18, 0.8831, 0.7728], ["O", 0.3065, 0.5166, 0.9351], ["Al", 0.8583, 0.3051, 0.7223], ["O", 0.6541, 0.5545, 0.4457], ["Al", 0.1948, 0.2754, 0.2883], ["O", 0.153, 0.3245, 0.6693], ["O", 0.9287, 0.4449, 0.7167], ["O", 0.1957, 0.7622, 0.8825], ["O", 0.3915, 0.0122, 0.0196], ["O", 0.9334, 0.4528, 0.0791], ["O", 0.259, 0.8193, 0.1256], ["Sc", 0.214, 0.7521, 0.2768], ["O", 0.3113, 0.1741, 0.6964], ["Sc", 0.8362, 0.2187, 0.4912], ["N", 0.1725, 0.8006, 0.6277], ["O", 0.6416, 0.6152, 0.1901], ["O", 0.3717, 0.9599, 0.521], ["Al", 0.4109, 0.4012, 0.8878], ["O", 0.8278, 0.2962, 0.8759], ["O", 0.9715, 0.8671, 0.4685], ["O", 0.0897, 0.3886, 0.3514], ["O", 0.2765, 0.4531, 0.5229], ["O", 0.376, 0.0226, 0.2526], ["Al", 0.6486, 0.5109, 0.8766], ["Sc", 0.2419, 0.0055, 0.1246], ["O", 0.1393, 0.0529, 0.5398], ["O", 0.8733, 0.9905, 0.9938], ["Sc", 0.4667, 0.2579, 0.395], ["Al", 0.03, 0.039, 0.9581], ["Al", 0.7345, 0.0504, 0.0375], ["Sc", 0.3695, 0.7862, 0.599], ["Al", 0.6055, 0.7015, 0.5014], ["Al", 0.2697, 0.6281, 0.828], ["Sc", 0.7868, 0.5112, 0.5811], ["O", 0.5408, 0.0828, 0.4077], ["O", 0.1451, 0.5695, 0.7465], ["O", 0.0404, 0.6024, 0.5128], ["O", 0.544, 0.0505, 0.6671], ["Al", 0.3124, 0.3282, 0.6258], ["O", 0.4209, 0.5336, 0.1367], ["O", 0.0694, 0.9963, 0.8017], ["Al", 0.0107, 0.5945, 0.1486], ["Al", 0.0803, 0.4265, 0.7595], ["O", 0.081, 0.3557, 0.9056], ["O", 0.3918, 0.4173, 0.7356], ["O", 0.7612, 0.5488, 0.9779], ["O", 0.4422, 0.6632, 0.4863], ["Al", 0.5437, 0.7347, 0.7988], ["Al", 0.8759, 0.9512, 0.3755], ["O", 0.7621, 0.9325, 0.6486], ["Al", 0.3744, 0.536, 0.4293], ["Al", 0.9428, 0.3307, 0.9837], ["N", 0.5764, 0.3635, 0.8866], ["O", 0.9394, 0.7258, 0.7367], ["O", 0.336, 0.2803, 0.9433], ["O", 0.0791, 0.9158, 0.0501], ["Sc", 0.6572, 0.8084, 0.2183], ["O", 0.3203, 0.9562, 0.7607], ["Sc", 0.9194, 0.6982, 0.3887], ["O", 0.4649, 0.2983, 0.5647], ["Al", 0.3005, 0.0396, 0.3954], ["Al", 0.5297, 0.0653, 0.2485], ["N", 0.871, 0.2506, 0.2928], ["Sc", 0.6477, 0.9652, 0.7785], ["Sc", 0.3319, 0.1063, 0.8858], ["O", 0.7389, 0.2089, 0.0718], ["O", 0.5448, 0.6211, 0.9221], ["Al", 0.7861, 0.5229, 0.1393], ["O", 0.5005, 0.781, 0.118], ["Al", 0.3887, 0.0471, 0.6482], ["Al", 0.0667, 0.6778, 0.6548], ["O", 0.6603, 0.5228, 0.7183], ["Al", 0.8087, 0.7865, 0.6728], ["N", 0.8957, 0.5569, 0.2663], ["Al", 0.1469, 0.5032, 0.4469], ["O", 0.9885, 0.7038, 0.0266], ["O", 0.5357, 0.8701, 0.8841], ["O", 0.2179, 0.3567, 0.139], ["O", 0.3913, 0.6911, 0.7544], ["Al", 0.1425, 0.7657, 0.0309], ["O", 0.8215, 0.8227, 0.2983], ["O", 0.4703, 0.4418, 0.3511], ["Al", 0.6825, 0.2502, 0.9302], ["O", 0.9361, 0.1953, 0.6442], ["O", 0.7303, 0.3067, 0.6298], ["O", 0.6658, 0.0969, 0.8973], ["O", 0.2448, 0.5923, 0.3558], ["Sc", 0.6248, 0.9715, 0.5109], ["O", 0.2048, 0.9036, 0.3722], ["O", 0.6992, 0.4123, 0.2146], ["Al", 0.2789, 0.5, 0.0947], ["O", 0.8697, 0.4017, 0.4729], ["O", 0.7827, 0.6951, 0.5469], ["Al", 0.5193, 0.6342, 0.0803], ["O", 0.7824, 0.0527, 0.4449], ["O", 0.9781, 0.1941, 0.0504], ["O", 0.573, 0.2181, 0.2422], ["Al", 0.5072, 0.911, 0.0335], ["O", 0.7719, 0.7821, 0.0688], ["Sc", 0.5652, 0.3663, 0.6874], ["Al", 0.9274, 0.4038, 0.3276], ["N", 0.1806, 0.1135, 0.9752], ["O", 0.1282, 0.1471, 0.229], ["N", 0.2974, 0.2096, 0.3945]]}, "structure_after_r2scan": {"lattice_angstrom": [[11.284, 0.186, 0.084], [0.186, 11.276, 0.087], [0.084, 0.087, 11.111]], "sites_fractional": [["Sc", 0.8365, 0.7032, 0.9242], ["Al", 0.1175, 0.9014, 0.5023], ["Sc", 0.1123, 0.1439, 0.6675], ["Al", 0.7212, 0.2594, 0.2189], ["Sc", 0.9199, 0.861, 0.1317], ["O", 0.9328, 0.0115, 0.239], ["O", 0.1631, 0.6043, 0.109], ["O", 0.6097, 0.8214, 0.4], ["O", 0.5559, 0.7837, 0.6358], ["Al", 0.6074, 0.5051, 0.3098], ["O", 0.715, 0.7581, 0.8006], ["Al", 0.9759, 0.1556, 0.2084], ["O", 0.0389, 0.7388, 0.2474], ["N", 0.621, 0.9835, 0.1363], ["Al", 0.1933, 0.2717, 0.0032], ["Al", 0.1796, 0.8815, 0.7719], ["O", 0.3101, 0.5111, 0.9369], ["Al", 0.8627, 0.3072, 0.7226], ["O", 0.6524, 0.5529, 0.4531], ["Al", 0.1939, 0.2776, 0.2916], ["O", 0.1538, 0.3231, 0.6654], ["O", 0.9314, 0.4451, 0.7166], ["O", 0.194, 0.7585, 0.8803], ["O", 0.3889, 0.0096, 0.021], ["O", 0.9355, 0.4512, 0.0828], ["O", 0.2586, 0.8153, 0.1221], ["Sc", 0.2134, 0.7486, 0.2749], ["O", 0.3101, 0.1678, 0.6916], ["Sc", 0.8343, 0.22, 0.4924], ["N", 0.1711, 0.8002, 0.6261], ["O", 0.6391, 0.6162, 0.1938], ["O", 0.3693, 0.9577, 0.5182], ["Al", 0.4109, 0.3928, 0.8863], ["O", 0.8311, 0.2979, 0.8776], ["O", 0.9716, 0.8686, 0.4674], ["O", 0.0877, 0.3918, 0.3519], ["O", 0.2786, 0.453, 0.5234], ["O", 0.3704, 0.0342, 0.2556], ["Al", 0.6468, 0.5133, 0.8796], ["Sc", 0.2414, 0.0024, 0.1283], ["O", 0.144, 0.0519, 0.5248], ["O", 0.8727, 0.9911, 0.991], ["Sc", 0.465, 0.2569, 0.3957], ["Al", 0.0301, 0.0422, 0.9592], ["Al", 0.7335, 0.0527, 0.0368], ["Sc", 0.3675, 0.7872, 0.5987], ["Al", 0.599, 0.6993, 0.5011], ["Al", 0.271, 0.6238, 0.8278], ["Sc", 0.7907, 0.5141, 0.5843], ["O", 0.5387, 0.0808, 0.4078], ["O", 0.1478, 0.5669, 0.7473], ["O", 0.0414, 0.6028, 0.5143], ["O", 0.5435, 0.0413, 0.666], ["Al", 0.3149, 0.3221, 0.6206], ["O", 0.4143, 0.5446, 0.1454], ["O", 0.0748, 0.0029, 0.7991], ["Al", 0.0093, 0.5953, 0.1485], ["Al", 0.083, 0.4258, 0.7589], ["O", 0.0836, 0.3548, 0.9068], ["O", 0.3888, 0.411, 0.7334], ["O", 0.761, 0.5472, 0.9785], ["O", 0.4372, 0.6643, 0.4813], ["Al", 0.5426, 0.7357, 0.7993], ["Al", 0.8757, 0.9549, 0.3742], ["O", 0.7616, 0.9291, 0.644], ["Al", 0.3729, 0.5367, 0.4278], ["Al", 0.9447, 0.3309, 0.9852], ["N", 0.5764, 0.3674, 0.886], ["O", 0.9396, 0.7244, 0.7373], ["O", 0.3392, 0.271, 0.9401], ["O", 0.0782, 0.9152, 0.0488], ["Sc", 0.6579, 0.8077, 0.2189], ["O", 0.3199, 0.9487, 0.7576], ["Sc", 0.9192, 0.701, 0.3889], ["O", 0.4727, 0.2926, 0.5667], ["Al", 0.287, 0.0454, 0.4007], ["Al", 0.5254, 0.0683, 0.2478], ["N", 0.8714, 0.2531, 0.2942], ["Sc", 0.6527, 0.9647, 0.781], ["Sc", 0.3276, 0.0987, 0.8829], ["O", 0.7378, 0.2085, 0.0723], ["O", 0.5449, 0.6264, 0.9276], ["Al", 0.7861, 0.5241, 0.141], ["O", 0.5008, 0.7855, 0.1224], ["Al", 0.3908, 0.0406, 0.6457], ["Al", 0.0686, 0.6773, 0.6553], ["O", 0.6592, 0.5302, 0.72], ["Al", 0.8093, 0.7836, 0.6703], ["N", 0.8922, 0.5616, 0.2671], ["Al", 0.147, 0.5005, 0.4478], ["O", 0.9877, 0.7053, 0.0244], ["O", 0.5357, 0.8726, 0.8827], ["O", 0.2228, 0.3555, 0.1397], ["O", 0.3921, 0.6886, 0.7559], ["Al", 0.1411, 0.7644, 0.0305], ["O", 0.8208, 0.8298, 0.2986], ["O", 0.4751, 0.4416, 0.3559], ["Al", 0.6853, 0.2528, 0.9283], ["O", 0.9402, 0.197, 0.6415], ["O", 0.7325, 0.3103, 0.6354], ["O", 0.6675, 0.1013, 0.8942], ["O", 0.2421, 0.5874, 0.3527], ["Sc", 0.6264, 0.9685, 0.5093], ["O", 0.2056, 0.9006, 0.3662], ["O", 0.7009, 0.4131, 0.2181], ["Al", 0.28, 0.5001, 0.0978], ["O", 0.8687, 0.4012, 0.4742], ["O", 0.7878, 0.6938, 0.544], ["Al", 0.5155, 0.6387, 0.0863], ["O", 0.7808, 0.0577, 0.4437], ["O", 0.9766, 0.1913, 0.0508], ["O", 0.5733, 0.2194, 0.2423], ["Al", 0.5089, 0.9126, 0.0339], ["O", 0.7724, 0.7811, 0.0692], ["Sc", 0.565, 0.3764, 0.683], ["Al", 0.9261, 0.4058, 0.3269], ["N", 0.1794, 0.1133, 0.9791], ["O", 0.1289, 0.1499, 0.2368], ["N", 0.2938, 0.2166, 0.4058]]}, "run_times": ["r²SCAN and HSE06 on the channel's crystal in our DFT code (4 atoms): 11 s on 16 vCPUs (Intel Xeon).", "melt and quench of the insulator on the channel with PET-MAD, 10 runs (298 atoms): 1,016 to 2,719 s each on 16 vCPUs (AMD EPYC, Intel Xeon).", "r²SCAN relaxation of the stack in our DFT code, 10 runs (388 atoms): 263 to 767 s each on 16 vCPUs (AMD EPYC, Intel Xeon).", "melt, quench and vibrations of the glass with PET-MAD, on its energy's gradient, 6 runs (119 atoms): 4,510 to 4,880 s each on 4 vCPUs (Intel Xeon).", "r²SCAN relaxation of the glass in our DFT code, 6 runs (119 atoms): 80 to 255 s each on 16 vCPUs (AMD EPYC).", "levels of the glass in our DFT code, once with HSE06 and twice with dielectric-dependent PBE0, 6 runs (119 atoms): 183 to 265 s each on 16 vCPUs (AMD EPYC)."]}